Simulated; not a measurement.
{"series": "Ions by the loss of NH3 from GaMeₙ(NH3), in the gas", "what_changes": "the number of Me ligands, n", "about": "These values are gathered from the members' own records, and the series may have further members that aren't given here. A pair of members is compared in the methods that have both. The methods disagree on it if two put it in opposite orders, each by more than any stated margin, and it's otherwise too close to tell if one is within that margin. Signs are counted likewise. A percentage is null where the mean size is within the margin. Agreement between methods doesn't show that they're right.", "quantities": [{"quantity": "the threshold at 0 K of dissociative ionisation, in eV", "methods_and_checks": ["A threshold is the least energy that an electron has to bring for the parts at rest, with no barrier or resonance calculated, and a negative one means that the step gives out energy. Single points in PySCF, in a triple-zeta basis with diffuse functions (quadruple zeta for CCSD(T)), on ωB97X-D3(BJ) structures, with a shared spin–orbit shift and, unless the value is vertical, zero-point energy. A member may never have been made. Each ion has the lowest form that any start reached. Other isomers weren't searched for, and may lie lower. The check that follows covers only the members that are marked as within it. On 16 measured thresholds of dissociative ionisation (of halomethanes, three hydrides and three carbonyls), ωB97M-V is off by a mean of 0.25 eV (2.1%), which passes the limit of 3% that was set beforehand, as do its trends."], "members": [{"member": "e⁻ + Ga(NH3) → Ga⁺ + NH3 + 2 e⁻", "ωB97M-V": 6.23, "PBE0-D3(BJ)": 6.44, "r²SCAN-D4": 6.59, "B2GP-PLYP-D3(BJ)": 6.3, "CCSD(T)": 6.29}, {"member": "e⁻ + GaMe(NH3) → GaMe⁺ + NH3 + 2 e⁻", "ωB97M-V": 8.11, "PBE0-D3(BJ)": 8.05, "r²SCAN-D4": 8.08, "B2GP-PLYP-D3(BJ)": 8.07, "CCSD(T)": 8.17}, {"member": "e⁻ + GaMe2(NH3) → GaMe2⁺ + NH3 + 2 e⁻", "ωB97M-V": 6.41, "PBE0-D3(BJ)": 6.47, "r²SCAN-D4": 6.6, "B2GP-PLYP-D3(BJ)": 6.42, "CCSD(T)": 6.54}, {"member": "e⁻ + GaMe3(NH3) → GaMe3⁺ + NH3 + 2 e⁻", "ωB97M-V": 9.23, "PBE0-D3(BJ)": 9.11, "r²SCAN-D4": 9.04, "B2GP-PLYP-D3(BJ)": 9.2, "CCSD(T)": 9.36}], "agreement": {"margin": 0.05, "all methods": {"on_each_member's_sign": {"agree": 4, "disagree": 0}, "on_each_pair's_order": {"agree": 5, "disagree": 0, "too_close_to_tell": 1}}, "PBE0-D3(BJ) against ωB97M-V": {"on_each_member's_sign": {"agree": 4, "disagree": 0}, "on_each_pair's_order": {"agree": 5, "disagree": 0, "too_close_to_tell": 1}, "mean_difference": 0.0225, "mean_absolute_difference_as_percent_of_the_mean_size": 1.5, "mean_absolute_difference_in_changes_between_members_as_percent_of_their_mean_size": 10.4}, "r²SCAN-D4 against ωB97M-V": {"on_each_member's_sign": {"agree": 4, "disagree": 0}, "on_each_pair's_order": {"agree": 5, "disagree": 0, "too_close_to_tell": 1}, "mean_difference": 0.0825, "mean_absolute_difference_as_percent_of_the_mean_size": 2.6, "mean_absolute_difference_in_changes_between_members_as_percent_of_their_mean_size": 17.5}, "B2GP-PLYP-D3(BJ) against ωB97M-V": {"on_each_member's_sign": {"agree": 4, "disagree": 0}, "on_each_pair's_order": {"agree": 6, "disagree": 0}, "mean_difference": 0.0025, "mean_absolute_difference_as_percent_of_the_mean_size": 0.5, "mean_absolute_difference_in_changes_between_members_as_percent_of_their_mean_size": 3.5}, "CCSD(T) against ωB97M-V": {"on_each_member's_sign": {"agree": 4, "disagree": 0}, "on_each_pair's_order": {"agree": 6, "disagree": 0}, "mean_difference": 0.095, "mean_absolute_difference_as_percent_of_the_mean_size": 1.3, "mean_absolute_difference_in_changes_between_members_as_percent_of_their_mean_size": 2.6}}}, {"quantity": "the threshold at 0 K of dissociative attachment, with the electron on what remains, in eV", "methods_and_checks": ["A threshold is the least energy that an electron has to bring for the parts at rest, with no barrier or resonance calculated, and a negative one means that the step gives out energy. Single points in PySCF, in a triple-zeta basis with diffuse functions (quadruple zeta for CCSD(T)), on ωB97X-D3(BJ) structures, with a shared spin–orbit shift and, unless the value is vertical, zero-point energy. A member may never have been made. Each ion has the lowest form that any start reached. Other isomers weren't searched for, and may lie lower. Thresholds of attachment aren't checked against measurements."], "members": [{"member": "e⁻ + Ga(NH3) → Ga⁻ + NH3", "note": "One determinant may give only part of the spin–orbit lowering of the free Ga⁻, so thresholds that produce it may be too high.", "ωB97M-V": 0.14, "PBE0-D3(BJ)": 0.07, "r²SCAN-D4": 0.01, "B2GP-PLYP-D3(BJ)": 0.18, "CCSD(T)": 0.06}, {"member": "e⁻ + GaMe2(NH3) → GaMe2⁻ + NH3", "ωB97M-V": -0.45, "PBE0-D3(BJ)": -0.33, "r²SCAN-D4": -0.29, "B2GP-PLYP-D3(BJ)": -0.38, "CCSD(T)": -0.46}, {"member": "e⁻ + GaMe3(NH3) → GaMe3⁻ + NH3", "ωB97M-V": 0.85, "PBE0-D3(BJ)": 0.79, "r²SCAN-D4": 0.74, "B2GP-PLYP-D3(BJ)": 0.87, "CCSD(T)": 0.81}], "agreement": {"margin": 0.05, "all methods": {"on_each_member's_sign": {"agree": 2, "disagree": 0, "too_close_to_tell": 1}, "on_each_pair's_order": {"agree": 3, "disagree": 0}}, "PBE0-D3(BJ) against ωB97M-V": {"on_each_member's_sign": {"agree": 3, "disagree": 0}, "on_each_pair's_order": {"agree": 3, "disagree": 0}, "mean_difference": -0.00333, "mean_absolute_difference_as_percent_of_the_mean_size": 17.4, "mean_absolute_difference_in_changes_between_members_as_percent_of_their_mean_size": 14.6}, "r²SCAN-D4 against ωB97M-V": {"on_each_member's_sign": {"agree": 2, "disagree": 0, "too_close_to_tell": 1}, "on_each_pair's_order": {"agree": 3, "disagree": 0}, "mean_difference": -0.0267, "mean_absolute_difference_as_percent_of_the_mean_size": 27.8, "mean_absolute_difference_in_changes_between_members_as_percent_of_their_mean_size": 22.3}, "B2GP-PLYP-D3(BJ) against ωB97M-V": {"on_each_member's_sign": {"agree": 3, "disagree": 0}, "on_each_pair's_order": {"agree": 3, "disagree": 0}, "mean_difference": 0.0433, "mean_absolute_difference_as_percent_of_the_mean_size": 9.0, "mean_absolute_difference_in_changes_between_members_as_percent_of_their_mean_size": 3.8}, "CCSD(T) against ωB97M-V": {"on_each_member's_sign": {"agree": 3, "disagree": 0}, "on_each_pair's_order": {"agree": 3, "disagree": 0}, "mean_difference": -0.0433, "mean_absolute_difference_as_percent_of_the_mean_size": 9.0, "mean_absolute_difference_in_changes_between_members_as_percent_of_their_mean_size": 5.4}}}]}